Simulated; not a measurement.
{"material": "amorphous Zr₅₈Hf₁₅Sc₁₄Ta₁₃ oxide", "nominal_atomic_percent": {"Hf": 5.01, "O": 66.61, "Sc": 4.67, "Ta": 4.34, "Zr": 19.37}, "how_its_cells_were_made": "The learned potential PET-MAD-S 1.6 cooled 6 melts of about 99 atoms (starting temperature 3600 to 4100 K) at 78 to 90 K/ps, with its pressure corrected to DFT's, to 45% of their starting temperature, and then to 300 K in a few ps. VASP, in r²SCAN+rVV10 without spin, then relaxed each glass's atoms and volume at 0 K. Springs kept the hot anions from pairing. So fast a quench leaves more disorder than a real glass has, and the composition may really crystallise or unmix.", "cell": "Number 6 of 6. One cell's values scatter about the glass's.", "atoms_in_the_cell": {"Hf": 5, "O": 68, "Sc": 5, "Ta": 5, "Zr": 19}, "structure": {"method": "A learned potential's quench, last relaxed in r²SCAN+rVV10 by our DFT code.", "cubic_cell_side_angstrom": 10.857, "positions_angstrom": {"Hf": [[5.38, 1.03, 10.75], [0.59, 8.79, 3.17], [4.75, 3.01, 5.09], [2.15, 4.5, 6.74], [10.02, 2.85, 7.7]], "O": [[3.7, 8.84, 6.83], [6.56, 5.3, 0.46], [3.77, 7.75, 4.45], [4.29, 6.24, 2.33], [2.14, 0.26, 6.47], [10.17, 10.17, 2.63], [7.68, 0.01, 3.54], [4.34, 0.51, 1.54], [0.53, 3.25, 6.27], [6.23, 1.48, 5.15], [3.71, 4.13, 3.69], [8.53, 3.64, 1.54], [2.3, 9.79, 2.39], [1.29, 2.26, 8.95], [8.29, 2.47, 6.74], [6.29, 4.4, 4.99], [1.77, 7.03, 2.68], [3.26, 2.8, 6.53], [6.89, 0.56, 1.3], [5.8, 3.11, 7.09], [7.63, 10.72, 6.83], [0.35, 8.31, 1.07], [1.15, 6.05, 7.85], [6.14, 7.48, 10.04], [8.67, 7.49, 8.43], [3.94, 5.08, 10.63], [3.13, 3.0, 1.44], [5.81, 2.97, 0.37], [3.68, 5.55, 5.96], [5.69, 10.22, 9.8], [8.63, 5.29, 4.79], [1.17, 5.52, 5.14], [0.46, 2.96, 0.58], [3.9, 6.91, 8.7], [1.33, 9.14, 5.02], [10.64, 8.73, 7.79], [5.97, 8.53, 7.61], [10.77, 4.52, 2.74], [1.2, 7.77, 9.72], [1.64, 0.72, 0.49], [8.1, 8.5, 2.67], [5.88, 8.5, 1.63], [10.15, 7.16, 3.33], [9.47, 1.14, 1.06], [9.36, 6.62, 0.34], [3.83, 1.97, 9.75], [7.38, 6.06, 2.75], [5.9, 2.94, 2.95], [9.26, 7.76, 5.71], [7.25, 4.51, 8.92], [4.8, 9.84, 3.79], [6.92, 1.7, 9.25], [9.44, 4.85, 7.16], [9.44, 2.84, 9.62], [3.77, 1.35, 4.05], [3.52, 8.45, 0.21], [6.82, 7.74, 5.24], [10.34, 0.85, 7.97], [2.64, 4.41, 8.69], [10.78, 10.11, 10.1], [4.82, 0.53, 7.43], [1.38, 5.37, 0.13], [8.41, 9.15, 0.24], [6.06, 5.97, 7.35], [0.75, 1.85, 3.13], [2.79, 10.25, 9.15], [9.92, 10.75, 5.3], [9.09, 2.75, 3.95]], "Sc": [[8.41, 1.03, 5.09], [10.45, 4.35, 4.81], [2.37, 3.33, 10.44], [10.25, 6.8, 7.18], [4.91, 7.26, 6.25]], "Ta": [[2.28, 6.21, 9.47], [8.29, 7.21, 4.06], [8.48, 10.32, 1.81], [6.49, 1.36, 7.44], [10.28, 2.68, 2.09]], "Zr": [[7.55, 4.08, 3.36], [2.92, 5.96, 4.02], [3.26, 9.82, 5.23], [5.73, 0.65, 3.16], [0.29, 10.29, 6.68], [7.62, 3.44, 10.54], [4.66, 4.33, 1.63], [0.14, 6.22, 1.53], [2.97, 1.29, 8.05], [7.34, 4.58, 6.78], [5.59, 5.73, 9.43], [10.77, 1.24, 10.17], [1.83, 9.55, 0.11], [4.47, 8.98, 9.0], [7.26, 7.28, 0.9], [2.55, 1.25, 2.34], [4.12, 8.34, 2.28], [7.75, 8.68, 6.96], [9.95, 8.29, 9.94]]}}, "density": {"method": "The volume that VASP's r²SCAN+rVV10 gave after the learned potential's quench.", "known_error": "It was 4% from the measured density (root mean square) in 45 oxide glasses and dense films.", "g_per_cm3": 6.28}, "thermal_conductivity": {"method": "Calculated by the harmonic theory of Allen and Feldman, in r²SCAN+rVV10 without spin, by our plane-wave PAW DFT code. That relaxed the cell's atoms again at its volume, to 0.003 eV/Å, and found its force constants by perturbation theory, at 500 eV and Γ. They were interpolated to 4×4×4 wavevectors, with the long-ranged forces of the Born charges. A mode's diffusivity sums its couplings to the others by the heat flux, and we gave that sum's delta function a Gaussian's standard deviation of 1.1 meV, which is four spacings of the lower half of the modes. The modes have Bose–Einstein statistics, and the structure is frozen at every temperature. Anharmonicity, the long free paths of sound waves, any electrons' heat and a film's interfaces are left out.", "known_error": "It usually reads low, and it failed its check on films. For about 55 bulk oxide glasses at room temperature, it gave a median 0.8 of the measured value, and 0.65 to 1.1 for eight in ten. About a quarter of those were measured as diffusivities, which we multiplied by our own heat capacities. For 19 oxide and nitride films the median was 0.8 too, but that range was 0.5 to 1.6, and it predicted the changes between one laboratory's films no better than assuming none. In–Zn and In–Ga–Zn oxides read 0.45 to 0.75, and no oxide of Hf or Zr could be checked. Other temperatures are nearly unchecked, and the cold values can be much lower still, as Si₃N₄'s was at 100 K.", "at_300_k_w_per_m_k": 0.932, "along_x_y_and_z_at_300_k_w_per_m_k": [0.905, 0.911, 0.981], "by_temperature_w_per_m_k": {"100 K": 0.451, "150 K": 0.636, "200 K": 0.771, "250 K": 0.865, "300 K": 0.932, "400 K": 1.02, "500 K": 1.06, "600 K": 1.09}}, "dielectric_response": {"method": "Perturbation theory in r²SCAN+rVV10 by our DFT code, on a shifted 2×2×2 mesh, with the ions' part from the harmonic modes at Γ. One soft mode can dominate that part in a cell.", "known_error": "These weren't themselves checked against measurements. In 356 oxide cells both constants were a median 2% above those of a method in VASP, whose static constant erred by about 25% against measured oxides. That one was 1.6 to 1.8 times too high for five of nine films with much La or Zr, and only 0.4 to 0.6 of the four highest measured constants, those of Nb₂O₅, SrTa₂O₆, LaLuO₃ and a bismuth borate.", "electronic_dielectric_constant": 4.58, "static_dielectric_constant": 21.9, "mean_born_charges_e": {"Hf": 5.14, "O": -2.56, "Sc": 3.96, "Ta": 6.14, "Zr": 5.15}}, "run_times": ["r²SCAN+rVV10 relaxation, perturbation theory with a field and Allen–Feldman sums in our DFT code (102 atoms): 614 s on 16 vCPUs (AMD EPYC)."]}